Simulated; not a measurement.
{"formula": "HfTi2Ni2Pd2As4", "space_group": "Pm", "property": "Bader charges", "method": {"name": "r²SCAN, with Bader's analysis of the density", "program": "our DFT code", "known_error": "In our tests on over 100 crystals, our DFT code's and VASP's mean charges of an element differed by 0.01 e in the median, and by about 0.3 e at most, in perchlorates, where our DFT code's match a calculation with all the electrons."}, "notes": ["Sites are numbered by element in the order of the structure's list, and are given only where an element's atoms differ by 0.05 e or more.", "A Bader charge is not an oxidation state: in a salt it's usually smaller, and in an alloy it also counts how the atoms share the space.", "Our own script averages the atoms' charges, and gives any maximum of the density on a bond between two like atoms of a non-metal or metalloid to those atoms.", "Electrons between the atoms, as in an electride, count as an atom's unless the density has a maximum there.", "The values leave out spin–orbit coupling."], "structure": {"cell": {"a": 6.365, "b": 3.77, "c": 7.372, "beta": 90.85}, "sites": [["Hf", "1a", 0, 0, 0], ["Ti", "1b", 0.0771, 0.5, 0.3763], ["Ti", "1b", 0.5615, 0.5, 0.5005], ["Ni", "1a", 0.3762, 0, 0.2544], ["Ni", "1b", 0.1689, 0.5, 0.7493], ["Pd", "1a", 0.9109, 0, 0.6283], ["Pd", "1b", 0.6707, 0.5, 0.122], ["As", "1a", 0.3024, 0, 0.5766], ["As", "1a", 0.7779, 0, 0.3183], ["As", "1b", 0.2852, 0.5, 0.0667], ["As", "1b", 0.7537, 0.5, 0.8005]], "relaxed_in": "r²SCAN", "starting_structure": "a calculated one from the Open Quantum Materials Database"}, "values": {"mean_charges_e": {"Hf": 1.75, "Ti": 1.44, "Ni": -0.13, "Pd": -0.51, "As": -0.83}, "charges_of_unlike_sites_e": {"Ni1": -0.18, "Ni2": -0.08, "Pd1": -0.58, "Pd2": -0.44, "As1": -0.9, "As2": -0.95, "As3": -0.93, "As4": -0.56}, "mean_basin_volumes_Å3": {"Hf": 13.4, "Ti": 10.5, "Ni": 13.3, "Pd": 17.4, "As": 20.3}}, "ground_state": {"method": "r²SCAN", "program": "our DFT code", "energy_above_hull_meV_per_atom": 46, "magnetic_order": "none"}, "run_times": {"this_property": ["Our DFT code, r²SCAN single point with Bader charges (11 atoms, 480 k-points): 29 s on 16 vCPUs (AMD EPYC)."]}}